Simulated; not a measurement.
{"formula": "TlAg2CaCl8", "space_group": "P2/m", "property": "orbital make-up of the electronic states", "method": {"name": "r²SCAN+rVV10, with Löwdin's projections of the states", "program": "our DFT code", "known_error": "In our tests on 61 crystals, our DFT code and VASP agreed within 0.05 eV on a centre and 1 point on a share nine times in ten, but another choice of orbitals often changes a share by 10 to 60% of itself, and typically moves a centre by 0.1 eV, or by 0.3 for an early metal's d and 0.7 for a metal's p."}, "notes": ["Our DFT code projects the states on free atoms' orbitals, made orthogonal by Löwdin's method, and our own script averages over energy, so counts and shares are approximate.", "A shell's centre is the mean energy of the middle 80% of its filled states, over all its element's atoms, and its marks are the means around their 10% and 90% points. Its count includes its share of the bonds, so a formally empty shell has one too.", "Energies are from the valence-band top, and states are counted down to −12 eV, or −17 for Tl 6s, Tl 6p and Cl 3p. A shell may have gaps between its marks, so its centre is a mean and needn't be a level. Weight in a distant band can pull a mark far out, and the centre too.", "The shares of the highest filled and the lowest empty state are means over any states that are degenerate with them. Those within 0.3 eV can differ, since a flatter band nearby can outweigh that state.", "The rest of the states lies in shells that aren't named, such as most elements' outer s, or in no orbital, as between the atoms. Most metals' empty p shells aren't projected on, so their neighbours' counts and shares take in part of that weight.", "The empty d shell of Ca is projected on for the shares, and not for the counts.", "The d shell of Ca is wide enough to take in part of the neighbours' states, so its weight in the filled states can be too high.", "These states are calculated without spin–orbit coupling, which would split Tl 6p.", "The remaining notes are on the crystal's structure and ground state.", "r²SCAN+rVV10 can choose the wrong magnetic order, or give one to a crystal that really has none."], "caution": "The crystal's structure or ground state is in some doubt; see the notes after the results.", "structure": {"cell": {"a": 6.106, "b": 7.791, "c": 6.485, "beta": 94.23}, "sites": [["Tl", "1a", 0, 0, 0], ["Ag", "2l", 0.5, 0.2521, 0.5], ["Ca", "1b", 0, 0.5, 0], ["Cl", "2m", 0.2698, 0, 0.3495], ["Cl", "2n", 0.2641, 0.5, 0.3566], ["Cl", "4o", 0.2358, 0.238, 0.8488]], "relaxed_in": "r²SCAN+rVV10", "starting_structure": "a calculated one from the Alexandria database"}, "values": {"filled_shells": {"Tl 6s": {"electrons_per_atom": 1.1, "centre_eV": -6.62, "lower_mark_eV": -12.9, "upper_mark_eV": -4.4}, "Tl 6p": {"electrons_per_atom": 1.3, "centre_eV": null, "lower_mark_eV": null, "upper_mark_eV": -2.3}, "Ag 4d": {"electrons_per_atom": 9.7, "centre_eV": -2.55, "lower_mark_eV": -4.1, "upper_mark_eV": -0.8}, "Cl 3p": {"electrons_per_atom": 5.5, "centre_eV": -2.4, "lower_mark_eV": -4.2, "upper_mark_eV": -1.0}}, "shares_within_0.3_eV_of_the_valence_band_top_percent": {"Cl 3p": 56, "Ag 4d": 40, "Ca 3d": 1, "the rest": 3}, "shares_within_0.3_eV_of_the_conduction_band_bottom_percent": {"Cl 3p": 58, "Ag 4d": 40, "Ca 3d": 1, "the rest": 1}, "shares_of_the_highest_filled_state_percent": {"Cl 3p": 57, "Ag 4d": 39, "Tl 6s": 1, "the rest": 2}, "shares_of_the_lowest_empty_state_percent": {"Cl 3p": 56, "Ag 4d": 41, "Ca 3d": 1, "the rest": 2}}, "ground_state": {"method": "r²SCAN+rVV10", "program": "our DFT code", "energy_above_hull_meV_per_atom": 31, "magnetic_order": "antiferromagnetic"}, "notes_on_the_results": {"notes": ["Part of Tl 6p lies far down, among the s bands, which pull its lower mark down to −14.8 eV, and can pull its centre too, which comes out at −7.68 eV, so neither is given as a value.", "The remaining notes are on the crystal's structure and ground state.", "In r²SCAN+rVV10, a gap as narrow as this crystal's is often half the real one, or less."]}, "run_times": {"this_property": ["Our DFT code, r²SCAN+rVV10 single point with density of states, 2 runs (24 atoms, 4×4×4 k-mesh, 8×8×8 k-mesh for the density of states, spin-polarised): 3.5 min each on 16 vCPUs (Intel Xeon).", "Of these, the runs added for the analysis of the shells (methods run: r²SCAN+rVV10) used 57 vCPU-minutes.", "Of these, the runs added for the analysis of the band edges (methods run: r²SCAN+rVV10) used 57 vCPU-minutes.", "A calculation may also rest on runs that weren't added for it."]}}